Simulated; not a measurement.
{"series": "Loss of Me from ZrMeₙCp₄₋ₙ as a radical, in the gas", "what_changes": "the number of Me ligands, n", "about": "These values are gathered from the members' own records, and the series may have further members that aren't given here. A pair of members is compared in the methods that have both. The methods disagree on it if two put it in opposite orders, each by more than any stated margin, and it's otherwise too close to tell if one is within that margin. Signs are counted likewise. A percentage is null where the mean size is within the margin. Agreement between methods doesn't show that they're right.", "quantities": [{"quantity": "the reaction's enthalpy at 298 K, in kJ/mol", "methods_and_checks": ["Single points, in Gaussian bases, on PBE0-D3(BJ) structures, with shared vibrational and spin–orbit terms. CCSD(T) is in a triple-zeta basis, with MP2's correction to quadruple zeta. A member may never have been made. The check that follows covers only the members that are marked as within it. On 30 measured transition metals' bond enthalpies (nearly all to F, Cl or methyl, and none of them to Zr or Hf), ωB97M-V is off by a mean of 18 kJ/mol (4.8%), and passes the marks that were set beforehand."], "members": [{"member": "ZrCp2Me2", "ωB97M-V": 261.9, "PBE0-D3(BJ)": 251.1, "r²SCAN-D4": 241.7, "ωB97M(2)": 264.2, "CCSD(T)": 260.7}, {"member": "ZrCpMe3", "ωB97M-V": 304.2, "PBE0-D3(BJ)": 293.3, "r²SCAN-D4": 282.9, "ωB97M(2)": 304.1, "CCSD(T)": 301.6}, {"member": "ZrMe4", "ωB97M-V": 316.1, "PBE0-D3(BJ)": 304.8, "r²SCAN-D4": 292.3, "ωB97M(2)": 313.2, "CCSD(T)": 312.8}], "agreement": {"margin": 4.0, "all methods": {"on_each_member's_sign": {"agree": 3, "disagree": 0}, "on_each_pair's_order": {"agree": 3, "disagree": 0}}, "PBE0-D3(BJ) against ωB97M-V": {"on_each_member's_sign": {"agree": 3, "disagree": 0}, "on_each_pair's_order": {"agree": 3, "disagree": 0}, "mean_difference": -11.0, "mean_absolute_difference_as_percent_of_the_mean_size": 3.7, "mean_absolute_difference_in_changes_between_members_as_percent_of_their_mean_size": 0.9}, "r²SCAN-D4 against ωB97M-V": {"on_each_member's_sign": {"agree": 3, "disagree": 0}, "on_each_pair's_order": {"agree": 3, "disagree": 0}, "mean_difference": -21.8, "mean_absolute_difference_as_percent_of_the_mean_size": 7.4, "mean_absolute_difference_in_changes_between_members_as_percent_of_their_mean_size": 6.6}, "ωB97M(2) against ωB97M-V": {"on_each_member's_sign": {"agree": 3, "disagree": 0}, "on_each_pair's_order": {"agree": 3, "disagree": 0}, "mean_difference": -0.233, "mean_absolute_difference_as_percent_of_the_mean_size": 0.6, "mean_absolute_difference_in_changes_between_members_as_percent_of_their_mean_size": 9.6}, "CCSD(T) against ωB97M-V": {"on_each_member's_sign": {"agree": 3, "disagree": 0}, "on_each_pair's_order": {"agree": 3, "disagree": 0}, "mean_difference": -2.37, "mean_absolute_difference_as_percent_of_the_mean_size": 0.8, "mean_absolute_difference_in_changes_between_members_as_percent_of_their_mean_size": 3.9}}}, {"quantity": "the length of the bond that breaks, in Å", "methods_and_checks": ["Relaxed in PBE0-D3(BJ), in the DFT code. On 33 measured gas-phase bond lengths, PBE0-D3(BJ) is off by a mean of 0.009 Å (0.5%), and passes the marks that were set beforehand."], "members": [{"member": "ZrCp2Me2", "PBE0-D3(BJ)": 2.269}, {"member": "ZrCpMe3", "PBE0-D3(BJ)": 2.234}, {"member": "ZrMe4", "PBE0-D3(BJ)": 2.215}]}]}